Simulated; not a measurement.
{"formula": "Ni3(BO3)2", "space_group": "Pnnm", "property": "relaxed structure and ground state", "method": {"name": "B3LYP", "program": "dft", "in_general": "The crystal is relaxed with density functional theory in a plane-wave PAW code, using B3LYP, a hybrid functional that was fitted to molecules, with a fifth of exact exchange, with spin. DFT starts from a learned potential's guess (PET-MAD or PET-OMat) where that lies near the starting structure, and from the starting structure too where the guess goes far. A few collinear magnetic orders are tried wherever a moment survives, and the relaxation keeps the starting symmetry unless such an order lowers it. All this is at 0 K, for perfectly ordered crystals, without zero-point energy, spin–orbit coupling, a Hubbard U or long-range dispersion forces. Here r²SCAN relaxes each crystal first and searches its magnetic orders. B3LYP then relaxes it again on a coarser k-mesh, and its energy is corrected to the usual mesh by the change that r²SCAN shows between the two. In HSE06, where we tested it, that leaves an error of about 2 meV per atom in an insulator, and up to 20 in a metal. Where both functionals give a crystal no moments and a gap of over 0.15 eV, and r²SCAN shows that the coarser mesh displaces its structure, that is corrected in the same way.", "caveats": ["Elemental Ni's magnetic order and energy are in doubt, since its d orbitals have several states. In our tests in HSE06, a ferromagnet of lower symmetry lay 0.05 eV per atom below the cubic one that was compared."]}, "notes": ["Elemental Ni's magnetic order and energy are in doubt, since its d orbitals have several states. In our tests in HSE06, a ferromagnet of lower symmetry lay 0.05 eV per atom below the cubic one that was compared."], "values": {"volume_Å3_per_atom": 9.37, "density_g_per_cm3": 4.73, "formation_energy_eV_per_atom": -2.01, "band_gap_eV": 4.63, "least_direct_gap_eV": 4.72, "magnetic_order": "antiferromagnetic", "net_spin_moment_μB_per_formula_unit": 0.0, "largest_atomic_spin_moment_μB": 1.7}, "structure": {"cell": {"a": 4.486, "b": 5.483, "c": 8.377}, "sites": [["Ni", "2a", 0, 0, 0], ["Ni", "4f", 0, 0.5, 0.1843], ["B", "4g", 0.4594, 0.2529, 0], ["O", "4g", 0.2467, 0.6778, 0], ["O", "8h", 0.1988, 0.7015, 0.3612]], "relaxed_in": "B3LYP", "starting_structure": "a measured one from the Crystallography Open Database", "before_relaxation": {"space_group": "Pnnm", "cell": {"a": 4.459, "b": 5.396, "c": 8.297}, "sites": [["Ni", "2a", 0, 0, 0], ["Ni", "4f", 0, 0.5, 0.1843], ["B", "4g", 0.4561, 0.2551, 0], ["O", "4g", 0.2489, 0.6757, 0], ["O", "8h", 0.2012, 0.7011, 0.3601]]}}, "measured": ["Measured at an unlisted temperature: a = 4.459 Å, b = 5.396 Å and c = 8.297 Å (Zeitschrift für Kristallographie 166, 129, 1984; COD 9011451). The relaxed volume is 3.2% larger. In the measured cell, the relaxed fractional coordinates put every atom within 0.02 Å of its measured place."], "notes_on_the_results": {"notes": ["Relaxed Ni₃(BO₃)₂: space group Pnnm, 22 atoms in the primitive cell, 9.37 Å³ per atom, 4.73 g/cm³", "Neighbours: Ni1 has 6 O (2 at 2.08 and 4 at 2.10 Å) [NiO₆ octahedron, angles 67 to 113°]. Ni2 has 6 O (2 at 2.05, 2 at 2.13 and 2 at 2.16 Å) [NiO₆ octahedron, angles 81 to 105°]. B has 3 O (1 at 1.37 and 2 at 1.39 Å). O1 has 1 B at 1.37 Å and 3 Ni (1 at 2.08 and 2 at 2.13 Å). O2 has 1 B at 1.39 Å and 3 Ni (1 at 2.05, 1 at 2.10 and 1 at 2.16 Å). The shortest Ni–Ni distance is 3.09 Å.", "Formation energy: −2.010 eV per atom, from ferromagnetic fcc Ni (space group Fm-3m), α-rhombohedral B (space group R-3m) and O₂ molecules.", "Magnetism: antiferromagnetic, with no net moment. Spins are parallel out to 3.15 Å, and opposed in half of the Ni1–Ni2 pairs at 3.47 Å and in half of the Ni2–Ni2 pairs at 3.71 Å. The moments within atomic spheres, whose radii are about 0.4 of each atom's shortest bond and so grow with it, are Ni1 ±1.67; Ni2 ±1.70; O1 ±0.08; O2 ±0.10 and ±0.04 μB. r²SCAN searched the magnetic orders from 25 collinear starts, and its best with opposed spins was then relaxed in B3LYP, as were parallel spins. In B3LYP it lies 4.7 meV per Ni below them. In r²SCAN itself, the best order with opposed spins lies 8.9 meV per Ni below parallel spins.", "r²SCAN had relaxed the crystal to 9.03 Å³ per atom.", "Band gap (B3LYP): 4.63 eV, indirect. The least direct gap is 4.72 eV. That is in the zone of the magnetic cell, which is twice as large as the crystal's primitive cell and folds its bands. On this structure r²SCAN's gap is 2.46 eV, and its least direct gap is 2.52 eV."]}, "run_times": {"this_calculation": ["r²SCAN single point, 22 runs: from 12 s (22 atoms, 36 k-points, light settings) to 2.1 min (44 atoms, 16 k-points, spin-polarised, light settings) on 4 vCPUs (AMD EPYC), summing to 17 min.", "r²SCAN single point, 12 runs (spin-polarised): from 11 s (44 atoms, 16 k-points, light settings) to 46 s (44 atoms, 120 k-points) on 16 vCPUs, summing to 4.8 min.", "r²SCAN relaxation, 2 runs (spin-polarised): 82 s (22 atoms, 48 k-points, 5 steps) and 3.6 min (44 atoms, 120 k-points, 4 steps) on 16 vCPUs (Intel Xeon).", "B3LYP single point, 2 runs (44 atoms, 24 k-points, spin-polarised): 4.7 to 5.7 min each on 32 vCPUs (AMD EPYC).", "B3LYP single point, 2 runs (22 atoms, 48 k-points, spin-polarised): 2.1 to 3.4 min each on 16 vCPUs (AMD EPYC).", "PBEsol+U single point, 2 runs (spin-polarised): 19 s (22 atoms, 18 k-points) and 26 s (44 atoms, 9 k-points) on 4 vCPUs (Intel Xeon).", "B3LYP relaxation (44 atoms, 24 k-points, spin-polarised, 6 steps): 20 min on 32 vCPUs (AMD EPYC).", "B3LYP relaxation (22 atoms, 48 k-points, spin-polarised, 9 steps): 14 min on 16 vCPUs (AMD EPYC).", "r²SCAN single point with band energies, 3 runs (44 atoms, 120 k-points, spin-polarised): from 47 s (bands at 10 k-points) to 86 s (bands at 72 k-points) on 16 vCPUs (AMD EPYC), summing to 3.2 min.", "B3LYP single point with band energies (44 atoms, 24 k-points, bands at 6 k-points, spin-polarised): 8.3 min on 32 vCPUs (AMD EPYC).", "Together these used 31 vCPU-hours."]}}